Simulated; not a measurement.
{"formula": "BaTeS3", "space_group": "Pna2_1", "property": "effective masses", "method": {"name": "r²SCAN+rVV10 without spin–orbit coupling or phonons, as the bare bands' conductivity masses, averaged over each edge's carriers at 300 K", "program": "The DFT code and BoltzTraP2 26.3.1", "known_error": "In our tests against HSE06 with spin–orbit coupling, r²SCAN's mean masses were 8% off for the electrons of 12 semiconductors and 13% off for the holes of nine, which were mostly too light."}, "notes": ["A carrier's mass is the harmonic mean over directions.", "The distance to the next band is the least at one k-point, among the states within 0.1 eV of the edge.", "Spin–orbit coupling on its heavy atoms can change the masses markedly.", "The remaining notes are on the crystal's structure and ground state.", "The gap in r²SCAN+rVV10 is typically 20 to 30% too narrow, by our tests.", "With spin–orbit coupling a gap in r²SCAN+rVV10 is usually too narrow, so it needn't be nearer the real one than the gap without."], "caution": "The crystal's structure or ground state is in some doubt; see the notes after the results.", "values": {"electron_mass_mₑ": 0.59, "electron_masses_by_direction_mₑ": {"along a": 0.5, "along b": 0.52, "along c": 0.82}, "electron_density_of_states_mass_mₑ": 0.61, "effective_density_of_conduction_states_at_300_K_per_cm3": 1.2e+19, "conduction_bottom_at": "Γ", "distance_to_the_next_conduction_band_eV": 0.06, "hole_mass_mₑ": 0.49, "hole_masses_by_direction_mₑ": {"along c": 0.3, "along b": 0.48, "along a": 1.4}, "hole_density_of_states_mass_mₑ": 0.52, "effective_density_of_valence_states_at_300_K_per_cm3": 9.5e+18, "valence_top_at": "Γ", "distance_to_the_next_valence_band_eV": 0.3}, "structure": {"cell": {"a": 7.886, "b": 6.919, "c": 10.451}, "sites": [["Ba", "4a", 0.1011, 0.041, 0], ["Te", "4a", 0.0539, 0.5334, 0.2191], ["S", "4a", 0.0012, 0.4054, 0.5002], ["S", "4a", 0.181, 0.8244, 0.2909], ["S", "4a", 0.2003, 0.8348, 0.7032]], "relaxed_in": "r²SCAN+rVV10", "starting_structure": "a calculated one from the Alexandria database"}, "ground_state": {"method": "r²SCAN+rVV10", "program": "dft", "energy_above_hull_meV_per_atom": 12, "magnetic_order": "none"}, "notes_on_the_results": {"notes": ["The remaining notes are on the crystal's structure and ground state.", "The crystal lies 12 meV per atom above another structure of this formula, one from the Materials Project in space group Pnma."]}, "run_times": {"this_property": ["r²SCAN+rVV10 single point with band energies, 6 runs (20 atoms, 24 k-points): from 14 s (bands at 26 k-points) to 76 s (bands at 320 k-points) on 16 vCPUs (AMD EPYC), summing to 4.8 min.", "BoltzTraP2, band interpolation and Boltzmann transport (20 atoms, 8 bands, 657 irreducible k-points): 13 s on 4 vCPUs (AMD EPYC).", "Together these used 78 vCPU-minutes."]}}